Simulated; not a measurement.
{"formula": "Sr6PdN", "space_group": "C2/m", "property": "Bader charges", "method": {"name": "r²SCAN+rVV10, with Bader's analysis of the density", "program": "our DFT code", "known_error": "In our tests on over 100 crystals, our DFT code's and VASP's mean charges of an element differed by 0.01 e in the median, and by about 0.3 e at most, in perchlorates, where our DFT code's match a calculation with all the electrons."}, "notes": ["Sites are numbered by element in the order of the structure's list, and are given only where an element's atoms differ by 0.05 e or more.", "A Bader charge is not an oxidation state: in a salt it's usually smaller, and in an alloy it also counts how the atoms share the space.", "Our own script averages the atoms' charges, and gives any maximum of the density on a bond between two like atoms of a non-metal or metalloid to those atoms.", "Electrons between the atoms, as in an electride, count as an atom's unless the density has a maximum there."], "structure": {"cell": {"a": 7.208, "b": 12.581, "c": 7.059, "beta": 107.44}, "sites": [["Sr", "4i", 0.2589, 0, 0.7159], ["Sr", "8j", 0.2126, 0.3525, 0.7372], ["Pd", "2a", 0, 0, 0], ["N", "2d", 0, 0.5, 0.5]], "relaxed_in": "r²SCAN+rVV10", "starting_structure": "a calculated one from the Alexandria database"}, "values": {"mean_charges_e": {"Sr": 0.72, "Pd": -2.24, "N": -2.07}, "charges_of_unlike_sites_e": {"Sr1": 0.52, "Sr2": 0.82}, "mean_basin_volumes_Å3": {"Sr": 38.0, "Pd": 53.6, "N": 23.6}}, "ground_state": {"method": "r²SCAN+rVV10", "program": "our DFT code", "energy_above_hull_meV_per_atom": 68, "magnetic_order": "none"}, "run_times": {"this_property": ["Our DFT code, r²SCAN+rVV10 single point with Bader charges (8 atoms, 288 k-points): 16 s on 16 vCPUs (Intel Xeon)."]}}